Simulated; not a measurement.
{"formula": "LiBaAgGeS4", "space_group": "I-4", "property": "lattice thermal conductivity", "of": {"temperature_K": 300}, "method": {"name": "the phonons' Boltzmann equation with three-phonon, four-phonon and isotope scattering, and wave-like tunnelling between branches, on forces from r²SCAN", "program": "The DFT code, phono3py 4.13 and FourPhonon 1.3, with our own scripts for the force constants", "known_error": "In our test of r²SCAN near 300 K on 7 crystals with such strongly damped phonons, it was typically a factor of 1.4 from the measured value, and mostly too low."}, "notes": ["The crystal is taken as perfectly ordered, and any mixing of its elements on one kind of site, as in a solid solution, would usually lower the conductivity, and greatly if their masses differ widely.", "The conductivity is a mean over directions, for the perfect lattice as it is at 0 K, whether or not that survives to this temperature.", "The force constants were fitted to the forces in 178 randomly displaced supercells, with Born charges found by perturbation theory with r²SCAN.", "The strongest bonds set the cubic forces' share, which says little of a loosely held atom.", "The carriers' medians are weighted by the heat that each mode carries, and that of the free path needn't be the product of the other two. These medians follow whichever modes still carry the heat, so more scattering can raise them.", "Branches are counted from the lowest at each wavevector.", "The phonons' mesh has 1,458 wavevectors, and a listed mode's share of the heat is that of all its equivalent wavevectors together. The modes nearest Γ also stand for the longer waves that the mesh misses, so their shares, and those of the lowest frequencies, depend on the mesh. The four-phonon rates are sampled at random, so the lifetime and share of a mode that is scattered mostly that way can be far off.", "Tunnelling between branches is in the conductivity, and is left out of the shares of the heat and of the medians.", "Wavevectors q are in the reciprocal axes of the conventional cell.", "The remaining notes are on the crystal's structure and ground state.", "r²SCAN puts Cu's and Ag's filled d levels too high, so such a compound's gap is typically 0.6 to 1.1 eV too narrow, and can close."], "caution": "Some of these results are doubtful; see the notes after them.", "values": {"conductivity_W_per_m_K": 1.1, "conductivity_by_axis_W_per_m_K": {"a": 1.1, "b": 1.1, "c": 1.1}, "isotopically_pure_conductivity_W_per_m_K": 1.1, "conductivity_in_100_nm_grains_W_per_m_K": 0.81, "conductivity_by_axis_within_one_100_nm_grain_W_per_m_K": {"a": 0.85, "b": 0.85, "c": 0.71}, "frequency_below_which_heat_is_carried_in_100_nm_grains_cm-1": {"50%": 40, "90%": 101}, "percent_of_heat_by_the_lowest_three_branches_in_100_nm_grains": 66, "lattice_thermal_diffusivity_mm2_per_s": 0.68, "isochoric_heat_capacity_MJ_per_m3_K": 1.63, "heat_carriers": {"median_free_path_nm": 23, "median_speed_km_per_s": 2.1, "median_lifetime_ps": 11, "percent_of_heat_capacity_that_carries_half_the_heat": 0.41}, "frequency_below_which_heat_is_carried_cm-1": {"50%": 29, "90%": 83}, "percent_of_heat_by_frequency_cm-1": {"0 to 20": 31, "20 to 40": 33, "40 to 60": 16, "60 to 80": 9, "80 to 100": 4, "100 to 120": 2, "over 120": 5}, "percent_of_heat_by_branch": {"1": 21, "2": 34, "3": 21, "4": 8, "5": 2, "6": 5, "7 to 24": 8}, "modes_that_carry_the_most_heat": [{"branch": 3, "at": "q = (1/9, 0, 0)", "equivalent_wavevectors": 4, "frequency_cm-1": 24, "speed_km_per_s": 4.2, "lifetime_ps": 27, "percent_of_heat": 6.2}, {"branch": 2, "at": "q = (0, 0, 1/9)", "equivalent_wavevectors": 2, "frequency_cm-1": 10, "speed_km_per_s": 2.2, "lifetime_ps": 220, "percent_of_heat": 5.1}, {"branch": 1, "at": "q = (0, 0, 1/9)", "equivalent_wavevectors": 2, "frequency_cm-1": 10, "speed_km_per_s": 2.2, "lifetime_ps": 220, "percent_of_heat": 5.1}, {"branch": 3, "at": "q = (1/9, 0, 1/9)", "equivalent_wavevectors": 8, "frequency_cm-1": 29, "speed_km_per_s": 3.8, "lifetime_ps": 16, "percent_of_heat": 4.4}, {"branch": 1, "at": "q = (1/9, 0, 0)", "equivalent_wavevectors": 4, "frequency_cm-1": 11, "speed_km_per_s": 2.1, "lifetime_ps": 76, "percent_of_heat": 4.4}, {"branch": 2, "at": "q = (1/9, 0, 0)", "equivalent_wavevectors": 4, "frequency_cm-1": 14, "speed_km_per_s": 2.4, "lifetime_ps": 37, "percent_of_heat": 2.7}, {"branch": 3, "at": "q = (0, 0, 1/9)", "equivalent_wavevectors": 2, "frequency_cm-1": 17, "speed_km_per_s": 3.5, "lifetime_ps": 46, "percent_of_heat": 2.7}, {"branch": 1, "at": "q = (1/9, 0, 1/9)", "equivalent_wavevectors": 8, "frequency_cm-1": 14, "speed_km_per_s": 1.9, "lifetime_ps": 34, "percent_of_heat": 2.5}], "heat_capacity_weighted_anharmonic_linewidth_percent_of_frequency": 4.9, "cubic_forces_at_classical_thermal_displacements_percent_of_harmonic": 19, "four_phonon_percent_of_heat_carrying_phonons_scattering": 16, "tunnelling_percent_of_conductivity": 13}, "structure": {"cell": {"a": 6.73, "c": 8.157}, "sites": [["Li", "2a", 0, 0, 0], ["Ag", "2b", 0, 0, 0.5], ["Ba", "2c", 0, 0.5, 0.25], ["Ge", "2d", 0, 0.5, 0.75], ["S", "8g", 0.1832, 0.3025, 0.9068]], "relaxed_in": "r²SCAN", "starting_structure": "a calculated one from the Open Quantum Materials Database"}, "ground_state": {"method": "r²SCAN", "program": "dft", "energy_above_hull_meV_per_atom": 0, "magnetic_order": "none"}, "notes_on_the_results": {"notes": ["The conductivity would be 18% higher without four-phonon scattering, and unchanged in the relaxation-time approximation.", "Our own correction for the longest sound waves, which phono3py's mesh samples poorly, gives 14% of the conductivity.", "The grains' walls are taken to scatter every phonon. The conductivity in grains includes 0.15 W/(m K) of tunnelling, which was calculated again with the walls' scattering added to the modes' widths. The values by axis within one grain include tunnelling.", "Tunnelling isn't calculated again for the mean values without four-phonon scattering and with one isotope of each element, but is held at 0.15 W/(m K).", "By the fitted force constants, the lowest optical mode at Γ is 43 cm⁻¹, moving the atoms mostly along c, with 75% of its kinetic energy on Ag and 14% on Ba; and the lowest mode of the waves that double the cell, at q = (1/2, 1/2, 0), is 36 cm⁻¹, moving the atoms mostly along c, with 82% of its kinetic energy on Ag and 15% on Ba. Under 40 cm⁻¹ the fit can be off by tens of cm⁻¹, and can hide a weak instability. A mode can be low because its atoms are heavy, so these shares needn't show which atom is held most loosely.", "At 300 K its phonons are strongly damped. Heat then also shifts their frequencies, which is left out, and can change the value by a third or more.", "A separate calculation of its harmonic spectrum, by frozen waves, found no imaginary mode at its own wavevectors."]}, "run_times": {"this_property": ["Drawing of randomly displaced supercells: 1 s on 4 vCPUs (AMD EPYC).", "r²SCAN single point, 102 runs: from 6 s (40 atoms, 2×2×2 k-mesh) to 30 s (32 atoms, 12 k-points) on 16 vCPUs (Intel Xeon), summing to 20 min.", "r²SCAN single point, 80 runs: from 13 s (24 atoms, 12 k-points) to 27 s (32 atoms, 9 k-points) on 4 vCPUs (Intel Xeon), summing to 24 min.", "r²SCAN DFPT permittivity and Born charges with their ground state (8 atoms, 96 k-points, further k-points of its own for the field's response): 15 s on 16 vCPUs (Intel Xeon).", "phono3py and FourPhonon, phonon Boltzmann transport with three-phonon scattering and randomly sampled four-phonon processes, after a fit of force constants to given forces (8 atoms, 1,458 three-phonon q-points): 3.0 min on 16 vCPUs (Intel Xeon).", "Together these used 7.8 vCPU-hours."]}}